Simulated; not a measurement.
{"formula": "SrMgF4", "space_group": "P2_1", "property": "the band gap as a Kohn–Sham gap plus an explicit derivative discontinuity", "method": {"name": "the GLLB-SC potential, starting from the crystal as relaxed in r²SCAN", "program": "GPAW 26.7.0", "in_general": "Kuisma and colleagues' potential (2010) models exact exchange, and jumps when an electron is added. It runs self-consistently on the ground state's structure, in any antiferromagnetic order, without spin–orbit coupling. Against measured gaps (Tran and Blaha's list, 2017), at measured cells, ours err by 0.35 eV without bias for 29 common s–p semiconductors. They average 0.8 eV too high for 19 wide-gap insulators, and 0.9 too low for four copper(I) compounds. GPAW gives the levels and the discontinuity, and our own scripts find the band edges. Any check in JDFTx uses pseudopotentials from an atomic solver of our own, since it can't read GPAW's files."}, "structure": {"cell": {"a": 7.473, "b": 16.888, "c": 7.801, "beta": 105}, "sites": [["Sr", "2a", 0.1576, 0, 0.1632], ["Sr", "2a", 0.1521, 0.67, 0.6604], ["Sr", "2a", 0.1681, 0.3349, 0.6652], ["Sr", "2a", 0.1821, 0.6799, 0.1679], ["Sr", "2a", 0.2151, 0.0187, 0.683], ["Sr", "2a", 0.2318, 0.3542, 0.1828], ["Mg", "2a", 0.3263, 0.8596, 0.4563], ["Mg", "2a", 0.3262, 0.8571, 0.9559], ["Mg", "2a", 0.3319, 0.1936, 0.9598], ["Mg", "2a", 0.3387, 0.1927, 0.4557], ["Mg", "2a", 0.3383, 0.5245, 0.4621], ["Mg", "2a", 0.3428, 0.5251, 0.9584], ["F", "2a", 0.0892, 0.9198, 0.8712], ["F", "2a", 0.0958, 0.5839, 0.3864], ["F", "2a", 0.0984, 0.9248, 0.4287], ["F", "2a", 0.1006, 0.2591, 0.9276], ["F", "2a", 0.113, 0.2598, 0.3744], ["F", "2a", 0.1118, 0.5888, 0.9134], ["F", "2a", 0.16, 0.7656, 0.4276], ["F", "2a", 0.171, 0.1002, 0.4007], ["F", "2a", 0.172, 0.4334, 0.9029], ["F", "2a", 0.177, 0.0989, 0.9388], ["F", "2a", 0.2124, 0.4256, 0.446], ["F", "2a", 0.2091, 0.756, 0.9098], ["F", "2a", 0.275, 0.1906, 0.6921], ["F", "2a", 0.2763, 0.859, 0.1942], ["F", "2a", 0.3372, 0.5467, 0.7099], ["F", "2a", 0.3495, 0.507, 0.2118], ["F", "2a", 0.3821, 0.8705, 0.7192], ["F", "2a", 0.3841, 0.2072, 0.2193], ["F", "2a", 0.4206, 0.9723, 0.4557], ["F", "2a", 0.4237, 0.9681, 0.0051], ["F", "2a", 0.4312, 0.3054, 0.9497], ["F", "2a", 0.4344, 0.634, 0.4464], ["F", "2a", 0.4515, 0.2982, 0.5249], ["F", "2a", 0.4521, 0.63, 0.0381]], "relaxed_in": "r²SCAN", "starting_structure": "a measured one from the Crystallography Open Database"}, "values": {"band_gap_in_GLLB-SC_in_eV": null, "excess_of_the_least_direct_gap_over_the_band_gap_in_GLLB-SC_in_eV": null}, "notes_on_the_results": {"notes": ["Band gap in GLLB-SC, by GPAW, on the structure that r²SCAN gave: not settled, since the electrons did not reach self-consistency."]}, "run_times": {"this_calculation": ["GPAW, GLLB-SC ground state and band-edge search, with its SCF unconverged (72 atoms, 12 k-points): 3.9 h on 16 vCPUs (AMD EPYC)."]}}